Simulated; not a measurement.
{"formula": "GaP", "space_group": "F-43m", "property": "the elastic constants, and the bulk, shear and Young's moduli", "method": {"name": "small strains, starting from the crystal as relaxed in LAK", "program": "VASP 6.6.1", "run_in": "LAK", "as_run": ["VASP strained the relaxed crystal, in LAK."], "in_general": "The cell is strained slightly along each independent direction, its atoms are relaxed, and the elastic constants are read from the stresses, in the ground state's own method and magnetic order. The moduli are Hill's means for a dense polycrystal at 0 K. They say how a perfect crystal gives at first, and nothing of when it yields or breaks. Our DFT code, VASP or ABINIT gives the forces and stresses, and our own scripts fit the constants to them. Outside our DFT code they also relax the atoms, and they correct VASP's stress for its cutoff."}, "notes": ["VASP strained the relaxed crystal, in LAK."], "structure": {"cell": {"a": 5.516}, "sites": [["Ga", "4a", 0, 0, 0], ["P", "4c", 0.25, 0.25, 0.25]], "relaxed_in": "LAK", "starting_structure": "a measured one from the Crystallography Open Database"}, "values": {"bulk_modulus_in_GPa": 85, "shear_modulus_in_GPa": 56, "Young's_modulus_in_GPa": 137}, "notes_on_the_results": {"notes": ["Elastic constants in GPa (atoms relaxed under strains of about 1%): C₁₁ = 140, C₁₂ = 56.9, C₄₄ = 67.5.", "A polycrystal, by Hill's mean: bulk modulus 84.8 GPa, shear modulus 55.7 GPa, Young's modulus 137 GPa, Poisson's ratio 0.23."]}, "run_times": {"this_calculation": ["The learned potential PET-OMat, finite-difference Hessian to precondition DFT's relaxation, 2 runs (2 atoms): 9 s each on 4 vCPUs (AMD EPYC).", "VASP, LAK relaxation in a fixed cell for the elastic constants, 2 runs (2 atoms, 432 k-points): 68 s (2 steps) and 87 s (3 steps) on 4 vCPUs (AMD EPYC).", "Together these used 12 vCPU-minutes."]}}